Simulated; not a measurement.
{"formula": "Cs2HgSn3S8", "space_group": "P2_12_12_1", "property": "formation and cohesive energy", "units": {"formation energy": "eV per atom", "cohesive energy": "eV per atom"}, "notes": ["The measured volume is a single paper's, mostly at room temperature, and other papers' can differ from it by 1 or 2%.", "These energies are for 0 K, without zero-point motion, and without spin–orbit coupling unless their method names it.", "The starting structure is a measured one from the Crystallography Open Database, with 56 atoms in the primitive cell.", "A method without structure_from relaxed the crystal itself. Its time sums all of its runs on this crystal, with any search of magnetic orders. A method with structure_from starts from that ground state, whose runs its time leaves out, and so does one with relaxed_again_from, which then relaxes the crystal by its own method. Runs on elements and free atoms, which many crystals share, are mostly left out too. Machines differ, so like runs' times can differ severalfold. K-points are counted before symmetry."], "caution": "Some of these results are doubtful; see the notes after them.", "calculated": {"the local density approximation": [{"method": "LDA", "program": "our DFT code", "notes": ["Its PAW files were made for PBE, and in tests two programs' LDA formation energies typically differed by 0.01 eV per atom, and by 0.02 in oxides."], "values": {"formation energy": -0.63}, "volume_above_measured_percent": -8.2, "vCPU_hours": 1.5, "longest_run": "Our DFT code, LDA single point (56 atoms, 36 k-points): 94 s on 16 vCPUs (Intel Xeon)"}], "GGAs": [{"method": "BLYP", "program": "our DFT code", "caution": "Some of these results are doubtful; see the notes after them.", "values": {"formation energy": -0.609}, "volume_above_measured_percent": 31.1, "vCPU_hours": 3.0, "longest_run": "Our DFT code, BLYP single point with band energies (56 atoms, 6 k-points, bands at 69 k-points): 6.0 min on 16 vCPUs (Intel Xeon)"}, {"method": "PBE", "program": "VASP 6.6.1", "values": {"formation energy": -0.623}, "volume_above_measured_percent": 15.3, "notes_on_the_results": {"notes": ["Its formation energy is from bcc Cs (space group Im-3m), simple cubic Hg (space group Pm-3m, not its usual form), grey Sn (space group Fd-3m) and orthorhombic S₈ (space group Fddd)."]}}, {"method": "PBE", "program": "our DFT code", "values": {"formation energy": -0.625}, "volume_above_measured_percent": 15.3, "vCPU_hours": 1.7, "longest_run": "Our DFT code, PBE single point with band energies (56 atoms, 6 k-points, bands at 31 k-points): 2.6 min on 16 vCPUs (Intel Xeon)"}, {"method": "PBEsol", "program": "our DFT code", "values": {"formation energy": -0.623}, "volume_above_measured_percent": 0.3, "vCPU_hours": 1.3, "longest_run": "Our DFT code, PBEsol single point with band energies (56 atoms, 8 k-points, bands at 4 k-points): 65 s on 16 vCPUs (Intel Xeon)"}, {"method": "PBEsol", "program": "VASP 6.6.1", "values": {"formation energy": -0.621}, "volume_above_measured_percent": 0.4}, {"method": "revPBE", "program": "our DFT code", "caution": "Some of these results are doubtful; see the notes after them.", "values": {"formation energy": -0.597}, "volume_above_measured_percent": 29.5, "vCPU_hours": 4.8, "longest_run": "Our DFT code, revPBE single point with band energies (56 atoms, 6 k-points, bands at 69 k-points): 11 min on 16 vCPUs (Intel Xeon)"}, {"method": "RPBE", "program": "our DFT code", "caution": "Some of these results are doubtful; see the notes after them.", "values": {"formation energy": -0.597}, "volume_above_measured_percent": 30.7, "vCPU_hours": 2.8, "longest_run": "Our DFT code, RPBE single point with band energies (56 atoms, 6 k-points, bands at 27 k-points): 4.2 min on 16 vCPUs (Intel Xeon)", "notes_on_the_results": {"notes": ["Its formation energy is from bcc Cs (space group Im-3m), fcc Hg (space group Fm-3m, not its usual form), grey Sn (space group Fd-3m) and orthorhombic S₈ (space group Fddd)."]}}], "GGAs with dispersion forces": [{"method": "BEEF-vdW", "program": "VASP 6.6.1", "values": {"formation energy": -0.642}, "volume_above_measured_percent": 14.3, "notes_on_the_results": {"notes": ["Its formation energy is from bcc Cs (space group Im-3m), fcc Hg (space group Fm-3m, not its usual form; BEEF-vdW hardly binds mercury, so this is a much expanded insulator, and not the metal), grey Sn (space group Fd-3m) and orthorhombic S₈ (space group Fddd)."]}}, {"method": "optB86b-vdW", "program": "VASP 6.6.1", "values": {"formation energy": -0.661}, "volume_above_measured_percent": -0.7}, {"method": "optB88-vdW", "program": "VASP 6.6.1", "values": {"formation energy": -0.678}, "volume_above_measured_percent": 1.2}, {"method": "PBE+D3", "program": "our DFT code", "values": {"formation energy": -0.644}, "volume_above_measured_percent": -0.1, "vCPU_hours": 1.6, "longest_run": "Our DFT code, PBE+D3 single point (56 atoms, 6 k-points, spin-polarised): 2.1 min on 16 vCPUs (Intel Xeon)"}, {"method": "rev-vdW-DF2", "program": "VASP 6.6.1", "values": {"formation energy": -0.653}, "volume_above_measured_percent": 0.0}, {"method": "revPBE+D3", "program": "our DFT code", "values": {"formation energy": -0.643}, "volume_above_measured_percent": -1.6, "vCPU_hours": 1.2, "longest_run": "Our DFT code, revPBE+D3 relaxation (56 atoms, 6 k-points, 7 steps): 80 s on 16 vCPUs (Intel Xeon)"}, {"method": "rVV10", "program": "VASP 6.6.1", "values": {"formation energy": -0.643}, "volume_above_measured_percent": 0.8}, {"method": "vdW-DF-cx", "program": "VASP 6.6.1", "values": {"formation energy": -0.649}, "volume_above_measured_percent": -1.6}, {"method": "vdW-DF2", "program": "VASP 6.6.1", "values": {"formation energy": -0.65}, "volume_above_measured_percent": 12.2, "notes_on_the_results": {"notes": ["Its formation energy is from bcc Cs (space group Im-3m), fcc Hg (space group Fm-3m, not its usual form), grey Sn (space group Fd-3m) and orthorhombic S₈ (space group Fddd)."]}}, {"method": "vdW-DF3-opt2", "program": "VASP 6.6.1", "values": {"formation energy": -0.65}, "volume_above_measured_percent": -1.2}], "meta-GGAs": [{"method": "LAK", "program": "VASP 6.6.1", "values": {"formation energy": -0.715}, "volume_above_measured_percent": 7.1, "notes_on_the_results": {"notes": ["Its formation energy is from bcc Cs (space group Im-3m), fcc Hg (space group Fm-3m, not its usual form), grey Sn (space group Fd-3m) and orthorhombic S₈ (space group Fddd)."]}}, {"method": "MS2", "program": "VASP 6.6.1", "values": {"formation energy": -0.682}, "volume_above_measured_percent": 8.1}, {"method": "r²SCAN", "program": "our DFT code", "values": {"formation energy": -0.745, "cohesive energy": 3.26}, "volume_above_measured_percent": 6.1, "vCPU_hours": 1.3, "longest_run": "Our DFT code, r²SCAN relaxation (56 atoms, 6 k-points, 7 steps): 66 s on 16 vCPUs (Intel Xeon)"}, {"method": "r²SCAN", "program": "VASP 6.6.1", "values": {"formation energy": -0.746, "cohesive energy": 3.24}, "volume_above_measured_percent": 6.2}, {"method": "r²SCAN+D3", "program": "our DFT code", "values": {"formation energy": -0.752}, "volume_above_measured_percent": 0.6, "vCPU_hours": 1.1, "longest_run": "Our DFT code, r²SCAN+D3 single point with band energies (56 atoms, 8 k-points, bands at 27 k-points): 74 s on 16 vCPUs (AMD EPYC)"}, {"method": "r²SCAN+D4", "program": "our DFT code", "values": {"formation energy": -0.743}, "volume_above_measured_percent": 2.0, "vCPU_hours": 1.5, "longest_run": "Our DFT code, r²SCAN+D4 single point with band energies (56 atoms, 8 k-points, bands at 27 k-points): 97 s on 16 vCPUs (AMD EPYC)"}, {"method": "r²SCAN+rVV10", "program": "our DFT code", "values": {"formation energy": -0.752, "cohesive energy": 3.42}, "volume_above_measured_percent": -0.5, "vCPU_hours": 0.99, "longest_run": "Our DFT code, r²SCAN+rVV10 single point with band energies (56 atoms, 8 k-points, bands at 27 k-points): 53 s on 16 vCPUs (AMD EPYC)"}, {"method": "SCAN", "program": "VASP 6.6.1", "values": {"formation energy": -0.715}, "volume_above_measured_percent": 4.2}, {"method": "r²SCAN+rVV10, corrected for spin–orbit coupling", "program": "our DFT code", "structure_from": "r²SCAN+rVV10", "spin_orbit_shift_from": {"formation energy": "r²SCAN+rVV10+SOC in our DFT code"}, "values": {"formation energy": -0.752}, "vCPU_hours": 0.76, "longest_run": "Our DFT code, r²SCAN+rVV10+SOC single point with band energies (56 atoms, 4 k-points, bands at 12 k-points): 2.9 min on 16 vCPUs (AMD EPYC)"}, {"method": "r²SCAN, corrected for spin–orbit coupling", "program": "our DFT code", "structure_from": "r²SCAN", "spin_orbit_shift_from": {"formation energy": "r²SCAN+SOC in our DFT code"}, "values": {"formation energy": -0.745}, "vCPU_hours": 1.1, "longest_run": "Our DFT code, r²SCAN+SOC single point with band energies (56 atoms, 4 k-points, bands at 13 k-points): 4.1 min on 16 vCPUs (Intel Xeon)"}], "hybrid functionals": [{"method": "B3LYP", "program": "our DFT code", "caution": "Some of these results are doubtful; see the notes after them.", "values": {"formation energy": -0.695}, "volume_above_measured_percent": 23.8, "vCPU_hours": 7.3, "longest_run": "Our DFT code, B3LYP relaxation (56 atoms, 4 k-points, 9 steps): 6.3 min on 32 vCPUs (AMD EPYC)"}, {"method": "HSE06", "program": "our DFT code", "values": {"formation energy": -0.703}, "volume_above_measured_percent": 12.6, "vCPU_hours": 8.0, "longest_run": "Our DFT code, HSE06 single point with band energies (56 atoms, 4 k-points, bands at 2 k-points): 5.0 min on 32 vCPUs (Intel Xeon)"}, {"method": "HSE06", "program": "VASP 6.6.1", "values": {"formation energy": -0.698}, "volume_above_measured_percent": 13.2}, {"method": "HSE06+D3", "program": "our DFT code", "values": {"formation energy": -0.746}, "volume_above_measured_percent": -4.2, "vCPU_hours": 3.6, "longest_run": "Our DFT code, HSE06+D3 relaxation (56 atoms, 4 k-points, 9 steps): 2.7 min on 32 vCPUs (AMD EPYC)"}, {"method": "HSEsol", "program": "our DFT code", "values": {"formation energy": -0.704}, "volume_above_measured_percent": 2.3, "vCPU_hours": 33, "longest_run": "Our DFT code, HSEsol relaxation (56 atoms, 4 k-points, 8 steps): 38 min on 32 vCPUs (AMD EPYC)"}, {"method": "PBE0", "program": "our DFT code", "values": {"formation energy": -0.714}, "volume_above_measured_percent": 12.3, "vCPU_hours": 8.9, "longest_run": "Our DFT code, PBE0 single point with band energies (56 atoms, 4 k-points, bands at 2 k-points): 8.5 min on 32 vCPUs (Intel Xeon)"}, {"method": "r²SCAN0", "program": "our DFT code", "values": {"formation energy": -0.78}, "volume_above_measured_percent": 5.7, "vCPU_hours": 6.9, "longest_run": "Our DFT code, r²SCAN0 relaxation (56 atoms, 4 k-points, 7 steps): 5.0 min on 32 vCPUs (AMD EPYC)"}, {"method": "r²SCANh", "program": "our DFT code", "values": {"formation energy": -0.759}, "volume_above_measured_percent": 6.1, "vCPU_hours": 6.5, "longest_run": "Our DFT code, r²SCANh relaxation (56 atoms, 4 k-points, 8 steps): 5.3 min on 32 vCPUs (AMD EPYC)"}, {"method": "HSE06, corrected for spin–orbit coupling", "program": "our DFT code", "structure_from": "HSE06", "spin_orbit_shift_from": {"formation energy": "r²SCAN+SOC in our DFT code"}, "values": {"formation energy": -0.703}, "vCPU_hours": 19, "longest_run": "Our DFT code, HSE06+SOC single point with band energies (56 atoms, 4 k-points, bands at 1 k-point): 33 min on 32 vCPUs (Intel Xeon)"}]}, "without_a_value": [{"methods": ["AM05 in VASP"], "why": "It ran, and gave no value of this that we count. Its report says: Elemental S couldn't be calculated in AM05, so there is no formation energy."}, {"methods": ["r²SCAN in ABINIT"], "why": "It gave no result. Our own script stopped ABINIT's run of band energies, because its log had been silent for 30 minutes. But ABINIT logs only the first k-point of such a run, so it was probably still working. That is listed as an error, though the stop was ours."}, {"methods": ["revTPSS in VASP"], "why": "Our set-up doesn't run it."}, {"methods": ["r²SCAN-L in VASP"], "why": "Our set-up doesn't run it."}, {"methods": ["OFR2 in VASP"], "why": "Our set-up doesn't run it."}], "notes_on_the_results": {"notes_on_several_methods": [{"methods": ["BLYP", "revPBE", "RPBE", "B3LYP"], "note": "Its relaxation moved far from the starting structure, so its bonding may differ from the real crystal's."}]}}